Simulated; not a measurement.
{"formula": "NaIrIn3", "space_group": "Cmmm", "property": "orbital make-up of the electronic states", "method": {"name": "r²SCAN, with Löwdin's projections of the states", "program": "our DFT code", "known_error": "In our tests on 61 crystals, our DFT code and VASP agreed within 0.05 eV on a centre and 1 point on a share nine times in ten, but another choice of orbitals often changes a share by 10 to 60% of itself, and typically moves a centre by 0.1 eV, or by 0.3 for an early metal's d and 0.7 for a metal's p."}, "notes": ["Our DFT code projects the states on free atoms' orbitals, made orthogonal by Löwdin's method, and our own script averages over energy, so counts and shares are approximate.", "A shell's centre is the mean energy of the middle 80% of its filled states, over all its element's atoms, and its marks are the means around their 10% and 90% points. Its count includes its share of the bonds, so a formally empty shell has one too.", "Energies are from the Fermi level, and states are counted down to −12 eV, or −17 for In 5s and In 5p. A shell may have gaps between its marks, so its centre is a mean and needn't be a level. Weight in a distant band can pull a mark far out, and the centre too.", "Densities of states are of both spins, and are converged to about 5%, except beside narrow peaks and in dips. Those at the Fermi level are averaged over about 0.1 eV, so beside a steep edge they take in its tail.", "The rest of the states lies in shells that aren't named, such as most elements' outer s, or in no orbital, as between the atoms. Most metals' empty p shells aren't projected on, so their neighbours' counts and shares take in part of that weight.", "These states are calculated without spin–orbit coupling, which would split In 5p and Ir 5d."], "values": {"filled_shells": {"Ir 5d": {"electrons_per_atom": 8.2, "centre_eV": -2.31, "lower_mark_eV": -4.1, "upper_mark_eV": -1.0}, "In 5s": {"electrons_per_atom": 1.2, "centre_eV": -5.56, "lower_mark_eV": -8.5, "upper_mark_eV": -2.0}, "In 5p": {"electrons_per_atom": 2.0, "centre_eV": -3.07, "lower_mark_eV": -7.1, "upper_mark_eV": -0.5}}, "states_at_the_fermi_level_per_eV_per_atom": 0.37, "mean_states_per_eV_per_atom_in_ranges_from_the_fermi_level": {"−1.5 to 0 eV": 0.52, "−0.3 to 0 eV": 0.45, "0 to 0.3 eV": 0.33, "0 to 1.5 eV": 0.28}, "shares_at_the_fermi_level_percent": {"In 5p": 59, "Ir 5d": 27, "In 5s": 8, "the rest": 6}, "states_at_the_fermi_level_per_eV_per_atom_of_its_element": {"Ir 5d": 0.5, "In 5s": 0.047, "In 5p": 0.36}}, "structure": {"cell": {"a": 8.618, "b": 12.668, "c": 4.114}, "sites": [["Na", "4i", 0, 0.2926, 0], ["Ir", "4g", 0.3024, 0, 0], ["In", "2a", 0, 0, 0], ["In", "2c", 0.5, 0, 0.5], ["In", "8q", 0.1973, 0.1366, 0.5]], "relaxed_in": "r²SCAN", "starting_structure": "a calculated one from the Alexandria database"}, "ground_state": {"method": "r²SCAN", "program": "our DFT code", "energy_above_hull_meV_per_atom": 22, "magnetic_order": "none"}, "notes_on_the_results": {"notes": ["Within 1.5 eV of the Fermi level the density of states, per eV and atom and averaged over about 0.1 eV, is highest (0.71) at −1.25 eV. Within 1.5 eV of the Fermi level it is lowest (0.15) at +1.05 eV."]}, "run_times": {"this_property": ["Our DFT code, r²SCAN single point with density of states (10 atoms, 225 k-points, 1,296-point k-mesh for the density of states): 48 s on 16 vCPUs (Intel Xeon)."]}}